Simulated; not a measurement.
{"title": "H• breaking the Si–O back bond of (*O)₂SiF₂, from the Si side, on α-quartz SiO₂(0001) with 9.7 F per nm²", "sort": "a radical's attack on a back bond", "process": "chemical etching, by neutral molecules or atoms in a vacuum, with no ions, light or solvent", "equation": "(*O)₂SiF₂ + H(g) → (*O)SiHF₂ + *O•", "notation": "A star marks an atom that is bound to the rest of the solid, a dot a dangling bond, and (g) one molecule or atom in the gas.", "surface": "α-quartz SiO₂(0001) with 9.7 F per nm².", "molecules": ["H, hydrogen atom"], "series": [{"series": "A radical breaks one of a surface atom's bonds (the surface: α-quartz SiO₂(0001) with 9.7 F per nm²; the site: 1; the bond: to *O (a back bond); the atom's end groups: F₂; the atom's bonds to the solid: 2; the atom that the radical attacks: the reacting one)", "what_changes": "the etchant", "here": "H"}, {"series": "A radical breaks one of a surface atom's bonds (the etchant: H; the surface: α-quartz SiO₂(0001) with 9.7 F per nm²; the site: 1; the bond: to *O (a back bond); the atom's end groups: F₂; the atom's bonds to the solid: 2)", "what_changes": "the atom that the radical attacks", "here": "the reacting one"}, {"series": "A radical breaks one of a surface atom's bonds (the etchant: H; the atom's end groups: F₂; the atom's bonds to the solid: 2; the atom that the radical attacks: the reacting one; the kind of bond: one to the solid)", "what_changes": "the surface and its site", "here": "α-quartz SiO₂(0001) with 9.7 F per nm²; site 1; (*O)₂SiF₂; bond to *O (a back bond)"}, {"series": "A radical breaks one of a surface atom's bonds (the etchant: H; the surface: α-quartz SiO₂(0001) with 9.7 F per nm²; the site: 1; the atom's end groups at first: F₂; the atom that the radical attacks: the reacting one; the kind of bond: one to the solid; the earlier steps' gas: HF)", "what_changes": "the number of earlier steps on that atom", "here": "0, (*O)₂SiF₂, bond to *O (a back bond)"}], "method": {"slab": "The slab was cut from the bulk crystal, with five planes of Si. Its lowest layers are held at the bulk's places, and their cut bonds are capped with OH. Its top was annealed with the learned potential PET-MAD-S 1.6, and r²SCAN+rVV10 then chose among several forms. For this record DFT relaxed all but the 56 held atoms of the slab's 133 (Si₃₅H₁₄O₇₀F₁₄), in a periodic cell of 12.88 by 12.88 Å at 120° (1.44 nm²) that is 25 Å high. The cell's sides and the held atoms' places were set beforehand, with our DFT code, another plane-wave PAW code.", "dft": "Plane-wave PAW DFT in VASP 6.6.1, with a cutoff of 500 eV, the Γ point alone, Gaussian smearing of 0.01 eV and a dipole correction. Each gas is one molecule in a box, at the same cutoff. The PAW datasets are VASP's F_GW_new, H_GW, O_GW_new and Si, whose projectors are applied in real space on slabs. Structures were converged on r²SCAN+rVV10's own forces, to 0.03 eV/Å unless a doubt says otherwise, by our optimiser, in which a learned potential only chooses the next point. Each energy is then a single point from a fresh start, with its total moment held at a whole number. Where a closed shell on a slab had orbitals that polarise easily, or a narrow gap, a start with opposed moments was tried too, and a triplet if that won, if the gap was narrow or, in r²SCAN+rVV10, if one atom had filled and empty levels close together. A molecule with a small gap was tried at other total moments. Other methods began from r²SCAN+rVV10's moments, and on a slab kept an open shell's total. The lowest state is given, and that search can miss a lower one. The values in HSE06-D3(BJ), rev-vdW-DF2 and RPBE are such single points on r²SCAN+rVV10's structures, and not those methods' own minima or saddles. RPBE has no dispersion term, so can put a state that dispersion binds, as it does a large adsorbed molecule, far too high. The values on a finer k-mesh are single points on the same structures. Short launches in RPBE start each run, seed its spins, and print the charges of r²SCAN+rVV10's orbitals, which they then hold still. Their energies and forces, of which VASP can warn, aren't used. HSE06's exact exchange is on VASP's coarser grid (PRECFOCK = Fast), which by an estimate puts about 1% of such cases off by 0.02 to 0.05 eV, or over 10% of a small value.", "search": "Paths were searched with the potential PET-MAD (PET-MAD-S 1.6, learned from r²SCAN without spin), with D3(BJ) added. From 2 choices of reacting atoms it relaxed 80 poses with the bonds half made, tried to climb from 4 of them to saddles, and drove the bonds from 26 other starts, and found 0 paths. 2 of the lowest paths were then tried in DFT. The record gives one that runs downhill from the gas if there is one, and otherwise the lowest, preferring those without side reactions. Each saddle has a negative curvature in DFT, and was followed down on both sides. A lower path, or another reaction altogether, may exist. Any barrier between the gas and the path's start wasn't searched for in DFT. Beside those counts, a second search from 24 new starts, with another learned potential, offered DFT two further paths. The path that is given came from it. Paths that begin after some other reaction were refused. The lowest product was also sought by a second search, from new starts. Products with no other broken bond were also sought from every side of the bond. In a further try DFT led the etchant to the bond along 5 open lines, which PET-MAD had helped to choose. On a line, one of the etchant's atoms was held near points 0.2 Å apart while the rest relaxed roughly, and was then let go. Saddles were sought freely from the humps of any line that ended as asked. Of 5 starts, none gave the step's new bonds with no other change, and none took the etchant to another atom or bond.", "clusters": "A value “on a cluster” is the slab's in HSE06-D3(BJ), plus the named method's less HSE06-D3(BJ)'s on H5F2O2Si2, which is cut from each structure around the reacting atoms, with H on its 4 cut bonds. A gas is its own cluster. Those runs are PySCF's, all-electron and scalar-relativistic (X2C), with density fitting and no counterpoise correction. The functionals are in x2c-TZVPPall with added diffuse functions, and the VV10 and rVV10 terms are evaluated on densities that were converged without them. CCSD(T) is on restricted Hartree–Fock orbitals in x2c-TZVPPall, with a frozen core, and without the empty natural orbitals that MP2 and HSE06 hardly fill. MP2 adds those orbitals and the step to x2c-QZVPPall with diffuse functions, without extrapolating. Whatever the cluster leaves out, such as most of a molecule's binding by dispersion, stays the hybrid's. As a test of the cut, the change from r²SCAN+rVV10 to HSE06-D3(BJ) in the barrier differs by 0.02 eV between cluster and slab, or 1% of that value. In six steps of deposition, ωB97M-V's values on a cluster lay a mean 0.07 eV (6%) from its values on the whole slab in our DFT code, mostly binding more, and 0.19 eV (25%) for one adsorption.", "zero_point_terms": "They are harmonic, from the vibrations of 7 atoms at and around the reacting bonds, with all the others held. DFT's are from central differences of 0.03 Å, which soften the turning of an X–H, so that a free H₂'s or HF's reads up to about 200i cm⁻¹. "}, "known_errors": ["For five abstractions of H from silanes and germane by H or Br atoms in the gas, whose measured activation energies are 0.03 to 0.22 eV, r²SCAN+rVV10 and HSE06-D3(BJ) gave no barrier, and CCSD(T) on r²SCAN+rVV10's paths was 67% too low, so all missed our mark. The highest step of one atom's removal didn't predict the measured activation energies of eight whole etches of Si and SiO₂, and missed our mark. Three of those, all by halogens or their atoms, had a stage for which no path to a stable product was found, and the other five were off by 0.8 eV on average (about 80%). These checks, and any counts of repeated searches, are from calculations in our DFT code, another code. The quickest 26 of 28 steps that were searched afresh in both codes had the same sort of outcome, though in one a search found only a part of the path. Their r²SCAN+rVV10 barriers and other energies differed by a mean 0.018 eV (under 2%), and by at most 0.05 eV but for two reaction energies (0.13 and 0.28 eV), whose searches probably found different products. The other 2 weren't compared.", "In a random 44 steps with a whole barrier, a harder search from another seed moved that by a mean 0.04 eV (3%), and lowered no highest saddle by over 0.05 eV, but in two it found only a barrier 0.3 or 0.5 eV (5 or 48%) higher. Of eight with a partial or stray path, it lowered one by 1.05 eV (75% of those barriers' mean). Of 11 with no barrier, it gave a saddle in one. ", "Energies are electronic ones, extrapolated to no smearing, with no zero-point, thermal or entropy terms and no spin–orbit coupling. They hold for this slab and coverage, and the slab's size wasn't varied for this case.", "A radical's barrier depends on the side from which it comes, and even a harder search can miss the best side. "], "doubts": ["Semilocal DFT spreads an unpaired electron too widely, which usually lowers a radical's barriers, and can remove them.", "Some of these results are doubtful; see the notes after them."], "reacting_bonds": {"mechanism_searched": "The radical binds to the reacting Si atom, and the bond parts. An attack on the bond's other atom is another step.", "site_and_mechanism": "directly", "bonds_to_form": ["Si85–H134"], "bonds_to_break": ["Si85–O77"]}, "outcome": "One saddle was found on the path.", "values": [{"quantity": "barrier", "definition": "The energy of the saddle less that of the path's start.", "eV": {"r²SCAN+rVV10": 2.26, "CCSD(T) on a cluster": 2.79, "HSE06-D3(BJ)": 2.48, "rev-vdW-DF2": 1.92, "RPBE": 1.9, "ωB97M-V on a cluster": 2.56, "r²SCAN+rVV10 on a finer k-mesh": 2.26}, "agreement": "The slab's 3 methods with dispersion span 0.56 eV, or 25% of r²SCAN+rVV10's value.", "zero_point_term_to_add_eV": {"r²SCAN+rVV10": 0.1}}, {"quantity": "saddle's energy from the gas", "definition": "The energy of the saddle less that of the reactants apart. It's negative where the saddle lies below the gas's level.", "eV": {"r²SCAN+rVV10": 2.19, "CCSD(T) on a cluster": 2.78, "HSE06-D3(BJ)": 2.46, "rev-vdW-DF2": 1.85, "RPBE": 1.95, "ωB97M-V on a cluster": 2.57, "r²SCAN+rVV10 on a finer k-mesh": 2.19}, "agreement": "The slab's 3 methods with dispersion agree on the sign, and span 0.61 eV, or 28% of r²SCAN+rVV10's value. RPBE, without dispersion, has the same sign as r²SCAN+rVV10.", "zero_point_term_to_add_eV": {"r²SCAN+rVV10": 0.14}}, {"quantity": "reverse barrier", "definition": "The energy of the saddle less that of the path's end.", "eV": {"r²SCAN+rVV10": 0.4, "CCSD(T) on a cluster": 0.72, "HSE06-D3(BJ)": 0.52, "rev-vdW-DF2": 0.19, "RPBE": 0.23, "ωB97M-V on a cluster": 0.63, "r²SCAN+rVV10 on a finer k-mesh": 0.4}, "agreement": "The slab's 3 methods with dispersion span 0.33 eV, or 82% of r²SCAN+rVV10's value.", "zero_point_term_to_add_eV": {"r²SCAN+rVV10": -0.03}}, {"quantity": "largest rise", "definition": "Each method's own largest rise from one state to a later one, between the reactants and the products, among the states that it calculated. In r²SCAN+rVV10 it's from the path's start to the saddle.", "eV": {"r²SCAN+rVV10": 2.26, "CCSD(T) on a cluster": 2.79, "HSE06-D3(BJ)": 2.48, "rev-vdW-DF2": 1.92, "RPBE": 1.95, "ωB97M-V on a cluster": 2.57, "r²SCAN+rVV10 on a finer k-mesh": 2.26}, "agreement": "The slab's 3 methods with dispersion span 0.56 eV, or 25% of r²SCAN+rVV10's value.", "zero_point_term_to_add_eV": {"r²SCAN+rVV10": 0.1}}, {"quantity": "adsorption energy", "definition": "The energy of the path's start less that of the reactants apart. It's negative where the gas binds, before it reacts. Only places near the reacting sites were searched.", "eV": {"r²SCAN+rVV10": -0.06, "CCSD(T) on a cluster": -0.01, "HSE06-D3(BJ)": -0.02, "rev-vdW-DF2": -0.06, "RPBE": 0.05, "ωB97M-V on a cluster": 0.02, "r²SCAN+rVV10 on a finer k-mesh": -0.06}, "agreement": "The slab's 3 methods with dispersion agree on the sign, and span 0.04 eV. RPBE, without dispersion, has the opposite sign to r²SCAN+rVV10.", "zero_point_term_to_add_eV": {"r²SCAN+rVV10": 0.03}}, {"quantity": "reaction energy", "definition": "The energy of the path's end less that of the reactants apart. It's negative where the step releases energy. The product is the minimum in which this path ends, and may not be the lowest.", "eV": {"r²SCAN+rVV10": 1.79, "CCSD(T) on a cluster": 2.06, "HSE06-D3(BJ)": 1.94, "rev-vdW-DF2": 1.67, "RPBE": 1.72, "ωB97M-V on a cluster": 1.94, "r²SCAN+rVV10 on a finer k-mesh": 1.79}, "agreement": "The slab's 3 methods with dispersion agree on the sign, and span 0.27 eV, or 15% of r²SCAN+rVV10's value. RPBE, without dispersion, has the same sign as r²SCAN+rVV10.", "zero_point_term_to_add_eV": {"r²SCAN+rVV10": 0.17}}], "rate_constants": {"about": "log₁₀ of rates in s⁻¹ over one saddle at one site, by harmonic transition-state theory. Each takes its method's energies, and r²SCAN+rVV10's quantum vibrations of the atoms that the zero-point terms cover, with those under 50 cm⁻¹ raised to that. The spread is that of the methods with dispersion. It isn't the whole error, since tunnelling, other paths, anharmonic motion and the other atoms' entropy are left out. None is given where a barrier is too low for the theory, or from a molecule that the method binds by under 3kT. They haven't been checked against measurements, and aren't rates of growth or etching.", "tables": [{"of": "From the gas over the saddle. It's for a free site and an ideal gas at 1 Torr, and holds while adsorbed molecules mostly desorb again. None is given where they would mostly fill the site.", "rates": [{"celsius": 25, "log10_per_second": {"r²SCAN+rVV10": -33.5, "CCSD(T) on a cluster": -43.4, "HSE06-D3(BJ)": -38.0, "rev-vdW-DF2": -27.8, "RPBE": -29.5, "ωB97M-V on a cluster": -39.9}, "spread_in_decades": 15.6}, {"celsius": 250, "log10_per_second": {"r²SCAN+rVV10": -16.8, "CCSD(T) on a cluster": -22.4, "HSE06-D3(BJ)": -19.3, "rev-vdW-DF2": -13.5, "RPBE": -14.5, "ωB97M-V on a cluster": -20.4}, "spread_in_decades": 8.9}, {"celsius": 600, "log10_per_second": {"r²SCAN+rVV10": -7.9, "CCSD(T) on a cluster": -11.3, "HSE06-D3(BJ)": -9.4, "rev-vdW-DF2": -6.0, "RPBE": -6.5, "ωB97M-V on a cluster": -10.1}, "spread_in_decades": 5.3}]}, {"of": "Backwards from the path's end over the saddle.", "rates": [{"celsius": 25, "log10_per_second": {"r²SCAN+rVV10": 6.3, "CCSD(T) on a cluster": 0.9, "HSE06-D3(BJ)": 4.3, "rev-vdW-DF2": 9.9, "RPBE": 9.1, "ωB97M-V on a cluster": 2.5}, "spread_in_decades": 9.0}, {"celsius": 250, "log10_per_second": {"r²SCAN+rVV10": 9.0, "CCSD(T) on a cluster": 6.0, "HSE06-D3(BJ)": 7.9, "rev-vdW-DF2": 11.1, "RPBE": 10.6, "ωB97M-V on a cluster": 6.9}, "spread_in_decades": 5.1}, {"celsius": 600, "log10_per_second": {"r²SCAN+rVV10": 10.5, "CCSD(T) on a cluster": 8.7, "HSE06-D3(BJ)": 9.8, "rev-vdW-DF2": 11.7, "RPBE": 11.5, "ωB97M-V on a cluster": 9.2}, "spread_in_decades": 3.0}]}]}, "states": {"about": "All of these are r²SCAN+rVV10's, unless a key names another method. An atom's number is its place in the cell, and a bonded neighbour is any atom within about 1.3 times the sum of the covalent radii, which at a saddle can be a mere contact. Energies count from the surface before the step, with any arriving gas far away. An imaginary wavenumber is from DFT's curvature along a direction that the optimiser's model gave, so its size is roughly a lower limit. Stiff vibrations are the harmonic ones above 1300 cm⁻¹, of the atoms around the reacting bonds alone. An atom's moment is that within its Voronoi cell. A slab's gap and edges are those of the whole thin slab at its k-points, surface states and underside included, so they aren't the material's own. The dipole is the whole cell's, and is positive where its positive end is on top. Bader's charges are from VASP's smooth valence density, in basins that critic2 found, and in tests lay up to 0.23 e from those of our DFT code (about 6% of Si's, and 10% of H's). ", "in_order": [{"state": "the surface before the step", "is": "a minimum", "lengths_Å": {"Si85–O77": 1.61}, "bonded_neighbours_Å": {"O77": "Si85 1.61, Si70 1.61", "Si85": "F120 1.56, F133 1.57, O78 1.60, O77 1.61"}, "bader_charges_e": {"O77": -1.62, "Si85": 3.27}, "gap_eV": {"r²SCAN+rVV10": 6.57, "HSE06-D3(BJ)": 7.75}, "band_edges_from_the_vacuum_eV": {"r²SCAN+rVV10": {"highest_filled": -9.36, "lowest_empty": -2.79}, "HSE06-D3(BJ)": {"highest_filled": -10.33, "lowest_empty": -2.58}}, "dipole_e_Å": -0.83, "angles_deg": {"Si85–O77–Si70": 139}}, {"state": "the arriving gas", "is": "an atom of H", "bonded_neighbours_Å": {"H134": "none"}, "bader_charges_e": {"H134": 0.0}, "moments_muB": {"molecule": 1.0, "H134": 1.0}}, {"state": "the path's start", "is": "a minimum", "energy_eV": -0.06, "lengths_Å": {"Si85–H134": 3.27, "Si85–O77": 1.61}, "bonded_neighbours_Å": {"O77": "Si85 1.61, Si70 1.61", "Si85": "F120 1.56, F133 1.57, O78 1.60, O77 1.61", "H134": "none"}, "bader_charges_e": {"O77": -1.62, "Si85": 3.27, "H134": 0.02}, "moments_muB": {"cell": 1.0, "H134": 0.96}, "gap_eV": {"r²SCAN+rVV10": 5.19, "HSE06-D3(BJ)": 6.28}, "dipole_e_Å": -0.83}, {"state": "the saddle", "is": "a saddle", "energy_eV": 2.19, "lengths_Å": {"Si85–H134": 1.48, "Si85–O77": 2.04}, "angles_deg": {"O77–Si85–H134": 170}, "imaginary_wavenumber_per_cm": 261, "stiff_vibrations_per_cm": [2160], "bonded_neighbours_Å": {"O77": "Si70 1.65, Si85 2.04", "Si85": "H134 1.48, F120 1.59, F133 1.60, O78 1.65, O77 2.04", "H134": "Si85 1.48"}, "bader_charges_e": {"O77": -1.07, "Si85": 3.15, "H134": -0.6}, "moments_muB": {"cell": 1.0, "O77": 0.66, "O78": 0.21}, "gap_eV": {"r²SCAN+rVV10": 0.65, "HSE06-D3(BJ)": 1.58}, "dipole_e_Å": -0.89}, {"state": "the path's end", "is": "a minimum", "energy_eV": 1.79, "lengths_Å": {"Si85–H134": 1.46, "Si85–O77": 2.87}, "stiff_vibrations_per_cm": [2356], "bonded_neighbours_Å": {"O77": "Si70 1.64", "Si85": "H134 1.46, F120 1.58, F133 1.58, O78 1.60", "H134": "Si85 1.46"}, "bader_charges_e": {"O77": -0.87, "Si85": 3.12, "H134": -0.62}, "moments_muB": {"cell": 1.0, "O77": 0.89}, "gap_eV": {"r²SCAN+rVV10": 1.87, "HSE06-D3(BJ)": 3.52}, "dipole_e_Å": -0.66}]}, "structures": {"about": "Positions in Å of the reacting groups and the atoms that hold them, with the vacuum along +z. The minima and saddles are r²SCAN+rVV10's. The slab is periodic in its plane, so two bonded atoms may be printed a cell apart.", "the path's start": "Si70 -6.00 8.94 12.48; O77 -5.03 10.08 13.09; O78 -2.71 11.12 13.69; Si85 -3.93 10.24 14.25; F120 -4.58 10.89 15.52; F133 -3.37 8.83 14.68; H134 -1.76 11.35 16.44", "the saddle": "Si70 -6.00 8.97 12.51; O77 -5.13 10.20 13.18; O78 -2.96 10.84 13.42; Si85 -3.78 10.20 14.72; F120 -5.01 10.86 15.48; F133 -3.80 8.61 14.61; H134 -2.71 10.42 15.72", "the path's end": "Si70 -6.03 8.95 12.44; O77 -4.94 10.13 12.82; O78 -2.56 11.21 13.78; Si85 -3.15 10.42 15.04; F120 -4.69 10.71 15.26; F133 -2.99 8.87 14.78; H134 -2.43 10.79 16.26"}, "notes_on_the_results": {"doubts": ["Its highest filled level lies at its back.", "DFT also followed a path whose top lies 0.34 eV lower. It was passed over for a side reaction or for its product, so there may be an easier way."]}, "run_times": ["search for the step's paths with the learned potential PET-MAD and D3(BJ) (134 atoms): 7,874 s on 16 vCPUs (AMD EPYC).", "starts for a second search with the learned potential PET-MAD and D3(BJ) (134 atoms): 440 s on 8 vCPUs (AMD EPYC).", "searches for saddles and their ends with a learned potential, and not DFT (134 atoms): 39 s on one shared H100.", "single points on a second search's paths with the learned potential PET-MAD and D3(BJ) (134 atoms): 89 s on 4 vCPUs (AMD EPYC).", "search for the lowest product with the learned potential PET-MAD and D3(BJ) (134 atoms): 336 s on 16 vCPUs (AMD EPYC).", "first guesses at the step's saddles with the learned potential PET-MAD and D3(BJ) (134 atoms): 496 s on 16 vCPUs (AMD EPYC).", "relaxations with a learned potential, and not DFT (134 atoms): 26 s on one shared H100.", "checks of the proposed structures with the learned potential PET-MAD and D3(BJ) (134 atoms): 20 s on 8 vCPUs (AMD EPYC).", "search for open lines to the bond with the learned potential PET-MAD and D3(BJ) (134 atoms): 332 s on 16 vCPUs (Intel Xeon).", "search for an intact product with the learned potential PET-MAD and D3(BJ) (134 atoms): 508 s on 16 vCPUs (Intel Xeon).", "single points of a molecule or a capped cluster in HSE06-D3(BJ), ωB97M-V, r²SCAN+rVV10, in a triple-zeta basis, in PySCF, 5 runs (1 to 11 atoms): 7 to 201 s each on 8 vCPUs (AMD EPYC, Intel Xeon).", "CCSD(T) of a molecule or a capped cluster in a triple-zeta basis, with MP2 in a quadruple-zeta one, in PySCF, 2 runs (1 to 10 atoms): 4 to 141 s each on 8 vCPUs (AMD EPYC).", "CCSD(T) of a molecule or a capped cluster in a triple-zeta basis, with MP2 in a quadruple-zeta one, in PySCF, 3 runs (11 atoms): 545 to 675 s each on 16 vCPUs (AMD EPYC, Intel Xeon)."]}